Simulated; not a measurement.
{"formula": "Y3Ge2", "space_group": "P4/mbm", "property": "relaxed structure and formation energy", "method": {"name": "r²SCAN", "program": "dft", "known_error": "On alloys and other crystals with few anions or none in our tests, it missed measured formation enthalpies by 0.05 eV per atom and volumes by 1.5% on average. Its competing phases and elements may have used one too. Put on one zero, their energies agreed within 0.13 meV per atom in nine of ten, but about one magnetic run in fifty ended in another state."}, "notes": ["A learned potential took the relaxation's first steps, and DFT finished it. No distortion of lower symmetry was looked for, except any that an order of spins or orbitals brings, so the crystal may be unstable against one.", "The hull is built from a list of measured and predicted phases of these elements, in the same method. Most of those were relaxed by a learned potential and then loosely by DFT, which in a few left the potential's cell as it was.", "In our tests the cohesive energies of 22 transition metals missed by 0.4 eV per atom on average, and a compound carries its elements' errors in proportion.", "The states at the Fermi level are averaged over about 0.1 eV.", "A label such as Y1 counts that element's sites, in the structure's order.", "The formation energy is relative to hcp Y (ferromagnetic in r²SCAN, unlike the real metal; the moments lower it by about 40 meV per atom) and diamond Ge.", "Our list of phases has no other structure of this formula, so none was compared."], "caution": "Some of these results are doubtful; see the notes after them.", "values": {"formation_energy_eV_per_atom": -0.887, "energy_above_hull_meV_per_atom": 80, "cohesive_energy_eV_per_atom": 4.91, "band_gap_eV": 0.0, "states_at_fermi_level_per_eV_per_atom": 0.55, "unenhanced_sommerfeld_coefficient_mJ_per_K2_per_mol_of_atoms": 1.29, "density_g_per_cm3": 5.59, "volume_Å3_per_atom": 24.49, "magnetic_order": "ferromagnetic", "kind_of_order_is_decided_in_this_method": false, "net_moment_μB_per_formula_unit": 0.65, "dimensions_of_bonding": 3, "is_polar": false, "nearest_neighbours_Å": {"Ge–Ge": 2.66, "Y–Ge": 3.0}, "neighbours": {"Y1": "4 Ge at 3.00 Å and 8 Y at 3.52 Å", "Y2": "6 Ge (2 at 3.05 and 4 at 3.12 Å) and 4 Y at 3.52 Å", "Ge": "1 Ge at 2.66 Å and 8 Y (2 at 3.00, 2 at 3.05 and 4 at 3.12 Å)"}, "lowest_mixture_of_other_formulas": [{"formula": "Y5Ge3", "space_group": "P6_3/mcm", "share_of_atoms": 0.533, "formation_energy_eV_per_atom": -0.927, "structure_is_from": "the Materials Project"}, {"formula": "Y4Ge3", "space_group": "I-43d", "share_of_atoms": 0.467, "formation_energy_eV_per_atom": -1.013, "structure_is_by_analogy": true}], "energy_above_that_mixture_meV_per_atom": 80}, "structure": {"cell": {"a": 7.587, "c": 4.255}, "sites": [["Y", "2a", 0, 0, 0], ["Y", "4h", 0.1726, 0.6726, 0.5], ["Ge", "4g", 0.376, 0.876, 0]], "relaxed_in": "r²SCAN", "before_relaxation": {"source": "a calculated one from the Alexandria database", "space_group": "P4/mbm", "cell": {"a": 7.611, "c": 4.256}, "sites": [["Y", "2a", 0, 0, 0], ["Y", "4h", 0.1723, 0.6723, 0.5], ["Ge", "4g", 0.3747, 0.8747, 0]]}}, "notes_on_the_results": {"notes": ["The relaxed crystal is itself among the listed phases, one from Alexandria.", "The magnetic order is undecided, since a rougher run with opposed spins, which are slight within the atomic spheres, ended near or below parallel spins and wasn't followed up. DFT often gives a metal weak moments that the real one lacks, so this one's may not be real."]}, "run_times": {"relaxation_and_ground_state": ["The learned potential PET-MAD, first guess at the structure, which DFT may not use (10 atoms): 10 s on 4 vCPUs (Intel Xeon).", "r²SCAN single point, 11 runs: from 9 s (10 atoms, 54 k-points, spin-polarised) to 98 s (10 atoms, 180 k-points, spin-polarised, light settings) on 4 vCPUs, summing to 5.0 min.", "r²SCAN single point (20 atoms, 96 k-points, spin-polarised, light settings): 16 s on 16 vCPUs (AMD EPYC).", "r²SCAN relaxation, 2 runs (10 atoms, 160 k-points): 14 s (4 steps) and 21 s (spin-polarised, 5 steps) on 4 vCPUs (AMD EPYC).", "r²SCAN single point with band energies (10 atoms, 350 k-points, bands at 109 k-points, spin-polarised): 99 s on 4 vCPUs (Intel Xeon Platinum 8259CL).", "Together these used 34 vCPU-minutes."]}}